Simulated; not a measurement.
{"formula": "La3Rh2PdIn3", "space_group": "P-62m", "property": "orbital make-up of the electronic states", "method": {"name": "r²SCAN, with Löwdin's projections of the states", "program": "our DFT code", "known_error": "In our tests on 61 crystals, our DFT code and VASP agreed within 0.05 eV on a centre and 1 point on a share nine times in ten, but another choice of orbitals often changes a share by 10 to 60% of itself, and typically moves a centre by 0.1 eV, or by 0.3 for an early metal's d and 0.7 for a metal's p."}, "notes": ["Our DFT code projects the states on free atoms' orbitals, made orthogonal by Löwdin's method, and our own script averages over energy, so counts and shares are approximate.", "A shell's centre is the mean energy of the middle 80% of its filled states, over all its element's atoms, and its marks are the means around their 10% and 90% points. Its count includes its share of the bonds, so a formally empty shell has one too.", "Energies are from the Fermi level, and states are counted down to −12 eV, or −17 for La 5d, In 5s and In 5p. A shell may have gaps between its marks, so its centre is a mean and needn't be a level. Weight in a distant band can pull a mark far out, and the centre too.", "Densities of states are of both spins, and are converged to about 5%, except beside narrow peaks and in dips. Those at the Fermi level are averaged over about 0.1 eV, so beside a steep edge they take in its tail.", "The rest of the states lies in shells that aren't named, such as most elements' outer s, or in no orbital, as between the atoms. Most metals' empty p shells aren't projected on, so their neighbours' counts and shares take in part of that weight.", "The d shell of La is wide enough to take in part of the neighbours' states, so its weight in the filled states and at the Fermi level can be too high.", "The f shell of La is empty in the free atom, so its count is mixed in from other states, and its weight in the filled states and at the Fermi level depends much on the projection.", "These states are calculated without spin–orbit coupling, which would split In 5p."], "structure": {"cell": {"a": 7.673, "c": 4.146}, "sites": [["La", "3f", 0.4176, 0, 0], ["Rh", "2d", "1/3", "2/3", 0.5], ["Pd", "1a", 0, 0, 0], ["In", "3g", 0.7532, 0, 0.5]], "relaxed_in": "r²SCAN", "starting_structure": "a calculated one from the Open Quantum Materials Database"}, "values": {"filled_shells": {"La 5d": {"electrons_per_atom": 2.1, "centre_eV": -2.22, "lower_mark_eV": -5.2, "upper_mark_eV": -0.3}, "La 4f": {"electrons_per_atom": 0.2, "centre_eV": -1.56, "lower_mark_eV": -3.3, "upper_mark_eV": -0.2}, "Rh 4d": {"electrons_per_atom": 8.4, "centre_eV": -2.09, "lower_mark_eV": -2.9, "upper_mark_eV": -1.2}, "Pd 4d": {"electrons_per_atom": 9.3, "centre_eV": -3.26, "lower_mark_eV": -4.3, "upper_mark_eV": -2.3}, "In 5s": {"electrons_per_atom": 1.1, "centre_eV": -5.63, "lower_mark_eV": -7.4, "upper_mark_eV": -1.8}, "In 5p": {"electrons_per_atom": 2.0, "centre_eV": -2.25, "lower_mark_eV": -5.3, "upper_mark_eV": -0.3}}, "states_at_the_fermi_level_per_eV_per_atom": 0.56, "mean_states_per_eV_per_atom_in_ranges_from_the_fermi_level": {"−1.5 to 0 eV": 0.61, "−0.3 to 0 eV": 0.69, "0 to 0.3 eV": 0.75, "0 to 1.5 eV": 0.53}, "shares_at_the_fermi_level_percent": {"La 5d": 38, "In 5p": 31, "Rh 4d": 13, "La 4f": 5, "Pd 4d": 3, "In 5s": 2, "the rest": 9}, "states_at_the_fermi_level_per_eV_per_atom_of_its_element": {"La 5d": 0.63, "La 4f": 0.08, "Rh 4d": 0.32, "Pd 4d": 0.17, "In 5s": 0.029, "In 5p": 0.51}}, "ground_state": {"method": "r²SCAN", "program": "our DFT code", "energy_above_hull_meV_per_atom": 6, "magnetic_order": "none"}, "notes_on_the_results": {"notes": ["Within 1.5 eV of the Fermi level the density of states, per eV and atom and averaged over about 0.1 eV, is highest (0.87) at +0.25 eV. It stays above half of that from −0.72 to +0.58 eV. Within 1.5 eV of the Fermi level it is lowest (0.28) at −0.85 eV."]}, "run_times": {"this_property": ["Our DFT code, r²SCAN single point with density of states (9 atoms, 324 k-points, 1,600-point k-mesh for the density of states): 27 s on 16 vCPUs (AMD EPYC)."]}}